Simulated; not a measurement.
{"formula": "MgAlBO4", "space_group": "Pnma", "property": "dielectric response", "method": {"name": "r²SCAN perturbation theory, at 0 K", "program": "dft", "known_error": "In our tests against measurements, in r²SCAN, electronic permittivities of main-group and closed-shell compounds were typically 4% too high (65 crystals), and static ones under 20 were 4% off (85, mostly measured at room temperature)."}, "notes": ["The indices and the reflectance, at normal incidence, hold well below the gap and above the vibrations, and the polarisability is by Clausius and Mossotti's relation. A single permittivity is a mean over directions, and the single index and the reflectance follow from the mean electronic permittivity. The principal indices are listed lowest first, and the birefringence is their spread.", "Tensors have x along a and y in the plane of a and b, and a Born tensor is that of the atom at its site's listed position, with a row for each direction of the field. An element's sites are numbered in the structure's order.", "The listed frequencies are harmonic, at Γ and transverse, with each degenerate set given once. Stability away from Γ wasn't calculated.", "The remaining notes are on the crystal's structure and ground state.", "The gap in r²SCAN is typically 20 to 30% too narrow, by our tests."], "values": {"static_permittivity": 7.9, "electronic_permittivity": 2.82, "ionic_permittivity": 5.08, "refractive_index": 1.68, "principal_refractive_indices": [1.659, 1.687, 1.693], "birefringence": 0.034, "reflectance_below_the_gap": 0.064, "electronic_polarisability_Å3_per_formula_unit": 5.46, "static_permittivity_tensor": [[7.59, 0, 0], [0, 8.11, 0], [0, 0, 8.0]], "electronic_permittivity_tensor": [[2.75, 0, 0], [0, 2.85, 0], [0, 0, 2.87]], "born_charges_e": [{"site": "Mg", "mean": 2.11, "tensor": [[2.39, 0, 0.08], [0, 2.02, 0], [-0.01, 0, 1.93]]}, {"site": "Al", "mean": 2.8, "tensor": [[2.35, -0.39, 0.16], [-0.36, 3.02, -0.16], [0.01, 0.05, 3.02]]}, {"site": "B", "mean": 2.27, "tensor": [[1.86, 0, 0.03], [0, 2.28, 0], [-0.05, 0, 2.68]]}, {"site": "O1", "mean": -1.8, "tensor": [[-1.93, 0, -0.13], [0, -1.72, 0], [-0.13, 0, -1.75]]}, {"site": "O2", "mean": -1.86, "tensor": [[-1.35, 0, -0.11], [0, -1.62, 0], [-0.15, 0, -2.62]]}, {"site": "O3", "mean": -1.76, "tensor": [[-1.66, 0.21, -0.01], [0.24, -1.99, -0.19], [-0.01, -0.13, -1.64]]}], "infrared_active_frequencies_cm-1": [152, 224, 256, 283, 297, 304, 327, 334, 381, 415, 423, 455, 476, 481, 482, 487, 501, 547, 551, 567, 584, 584, 605, 698, 699, 708, 778, 783, 803, 815, 901, 922, 1003, 1083, 1089], "permittivity_that_each_adds": [0.12, 0.04, 0.45, 0.17, 0.04, 0.08, 0.16, 0.06, 0.88, 0.54, 0.03, 0.07, 0.04, 0.62, 0.11, 0.02, 0.42, 0.01, 0.07, 0.0, 0.08, 0.03, 0.03, 0.06, 0.12, 0.1, 0.03, 0.0, 0.06, 0.0, 0.14, 0.28, 0.04, 0.16, 0.01], "other_optical_frequencies_cm-1": [136, 226, 233, 244, 274, 274, 293, 318, 329, 359, 374, 382, 384, 385, 400, 405, 411, 416, 420, 456, 466, 466, 471, 482, 494, 503, 526, 544, 555, 571, 609, 610, 709, 711, 713, 749, 783, 795, 804, 864, 874, 946, 981, 999, 1045, 1055], "highest_polar_longitudinal_frequency_cm-1": 1223}, "measured": ["Measured: refractive index 1.685 (sinhalite, single crystal, at 589 nm, mean over directions).", "Measured: refractive index 1.686 (sinhalite, at 589 nm, mean of highest and lowest indices).", "Measured: refractive index 1.69 (sinhalite, single crystal, at 589 nm, mean of the principal indices).", "Measured: size of the birefringence 0.038 (sinhalite, single crystal, at 589 nm, natural gem).", "Measured: size of the birefringence 0.038 (sinhalite, single crystal, at 589 nm, natural crystal containing some iron).", "Measured: size of the birefringence 0.038 (sinhalite, at 589 nm)."], "structure": {"cell": {"a": 9.867, "b": 5.673, "c": 4.325}, "sites": [["Mg", "4c", 0.2243, 0.25, 0.4859], ["Al", "4a", 0, 0, 0], ["B", "4c", 0.4127, 0.25, 0.9086], ["O", "4c", 0.056, 0.25, 0.7561], ["O", "4c", 0.4193, 0.25, 0.2405], ["O", "8d", 0.1489, 0.5386, 0.2649]], "relaxed_in": "r²SCAN", "starting_structure": "a measured one from the Crystallography Open Database"}, "ground_state": {"method": "r²SCAN", "program": "dft", "energy_above_hull_meV_per_atom": 0, "magnetic_order": "none"}, "notes_on_the_results": {"notes": ["Of the 5.08 that the ions add to the mean permittivity, 0.88 comes from the vibration at 381 cm⁻¹ (kinetic energy 61% Mg and 37% O), 0.62 from that at 481 cm⁻¹ (53% Al and 40% O) and 0.54 from that at 415 cm⁻¹ (44% O, 31% Al and 17% B). The lowest vibration that adds 0.1 or more is at 152 cm⁻¹ (51% O and 34% Al), and adds 0.12. The polar vibrations' mean frequency, weighted by what each adds and taken over inverse squares, is 379 cm⁻¹.", "The lowest optical vibration's kinetic energy is 54% O and 32% Al, and the highest one's 79% B and 18% O.", "The structure's symmetry forbids piezoelectricity."]}, "run_times": {"this_property": ["r²SCAN DFPT Γ-point phonons, permittivity and Born charges with their ground state (28 atoms, 40 k-points): 12 min on 4 vCPUs (Intel Xeon 6975P-C)."]}}